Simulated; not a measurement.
{"formula": "C7H5I2O2Re", "space_group": "C2/m", "property": "orbital make-up of the electronic states", "method": {"name": "r²SCAN+rVV10, with Löwdin's projections of the states", "program": "our DFT code", "known_error": "In our tests on 61 crystals, our DFT code and VASP agreed within 0.05 eV on a centre and 1 point on a share nine times in ten, but another choice of orbitals often changes a share by 10 to 60% of itself, and typically moves a centre by 0.1 eV, or by 0.3 for an early metal's d and 0.7 for a metal's p."}, "notes": ["Our DFT code projects the states on free atoms' orbitals, made orthogonal by Löwdin's method, and our own script averages over energy, so counts and shares are approximate.", "A shell's centre is the mean energy of the middle 80% of its filled states, over all its element's atoms, and its marks are the means around their 10% and 90% points. Its count includes its share of the bonds, so a formally empty shell has one too.", "What a shell has below the lowest energy that is counted, as in the 2s bands of N, O and F, is left out, so its count can be short.", "Energies are from the valence-band top, and states are counted down to −12 eV. A shell may have gaps between its marks, so its centre is a mean and needn't be a level. Weight in a distant band can pull a mark far out, and the centre too.", "The shares of the highest filled and the lowest empty state are means over any states that are degenerate with them. Those within 0.3 eV can differ, since a flatter band nearby can outweigh that state.", "The rest of the states lies in shells that aren't named, such as most elements' outer s, or in no orbital, as between the atoms. Most metals' empty p shells aren't projected on, so their neighbours' counts and shares take in part of that weight.", "These states are calculated without spin–orbit coupling, which would split I 5p and Re 5d.", "The remaining notes are on the crystal's structure and ground state.", "In a crystal of molecules, the gap in r²SCAN+rVV10 was typically 35 to 45% narrower than by G₀W₀ in our tests."], "values": {"filled_shells": {"Re 5d": {"electrons_per_atom": 5.6, "centre_eV": -2.82, "lower_mark_eV": -7.6, "upper_mark_eV": -0.3}, "H 1s": {"electrons_per_atom": 0.7, "centre_eV": -6.96, "lower_mark_eV": -9.5, "upper_mark_eV": -5.0}, "C 2p": {"electrons_per_atom": 2.6, "centre_eV": -5.74, "lower_mark_eV": -9.3, "upper_mark_eV": -2.4}, "O 2p": {"electrons_per_atom": 4.4, "centre_eV": -6.46, "lower_mark_eV": -9.0, "upper_mark_eV": -3.3}, "I 5p": {"electrons_per_atom": 5.2, "centre_eV": -1.52, "lower_mark_eV": -3.3, "upper_mark_eV": -0.3}}, "shares_within_0.3_eV_of_the_valence_band_top_percent": {"I 5p": 56, "Re 5d": 35, "C 2p": 6, "O 2p": 2, "the rest": 1}, "shares_within_0.3_eV_of_the_conduction_band_bottom_percent": {"Re 5d": 32, "C 2p": 29, "I 5p": 24, "O 2p": 7, "the rest": 9}, "shares_of_the_highest_filled_state_percent": {"I 5p": 59, "Re 5d": 34, "C 2p": 4, "O 2p": 1, "the rest": 1}, "shares_of_the_lowest_empty_state_percent": {"C 2p": 31, "Re 5d": 31, "I 5p": 22, "O 2p": 7, "the rest": 8}}, "structure": {"cell": {"a": 13.172, "b": 9.069, "c": 9.122, "beta": 108.4}, "sites": [["Re", "4i", 0.2331, 0, 0.243], ["H", "4i", 0.4194, 0, 0.1111], ["H", "8j", 0.1009, 0.2594, 0.7297], ["H", "8j", 0.1397, 0.3503, 0.4711], ["C", "4i", 0.405, 0, 0.2212], ["C", "8j", 0.1064, 0.3722, 0.695], ["C", "8j", 0.1279, 0.4204, 0.5599], ["C", "8j", 0.1381, 0.1675, 0.185], ["O", "8j", 0.0867, 0.2724, 0.1568], ["I", "4i", 0.129, 0, 0.4677], ["I", "4i", 0.1839, 0, 0.9226]], "relaxed_in": "r²SCAN+rVV10", "starting_structure": "a measured one from the Crystallography Open Database"}, "ground_state": {"method": "r²SCAN+rVV10", "program": "our DFT code", "energy_above_hull_meV_per_atom": 209, "magnetic_order": "none"}, "run_times": {"this_property": ["Our DFT code, r²SCAN+rVV10 single point with density of states (34 atoms, 48 k-points, 448-point k-mesh for the density of states): 82 s on 16 vCPUs (Intel Xeon)."]}}